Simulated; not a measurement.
{"formula": "GaTe", "space_group": "C2/m", "property": "self-trapping of a carrier as a small polaron", "of": {"carrier": "hole"}, "method": {"name": "r²SCAN+rVV10 supercell at one k-point, searched from several distortions in PBEsol, with the carrier's self-interaction avoided by taking its energy from an orbital of the distorted, neutral cell and its forces from a run with a twentieth of it", "program": "VASP 6.6.1, with our DFT code for the permittivities", "known_error": "In 34 cases in oxides and halides, of which only three were free holes, it agreed with measurement on whether a carrier traps itself."}, "notes": ["Only a few of the crystal's bonds and sites were distorted, so a trap elsewhere isn't ruled out.", "The values leave out spin–orbit coupling.", "The remaining notes are on the crystal's structure and ground state.", "The gap in r²SCAN+rVV10 is typically 20 to 30% too narrow, by our tests."], "values": {"trapping_energy_eV": 0.0}, "structure": {"cell": {"a": 17.595, "b": 4.084, "c": 10.543, "beta": 105.3}, "sites": [["Ga", "4i", 0.0629, 0, 0.0824], ["Ga", "4i", 0.2604, 0, 0.6986], ["Ga", "4i", 0.3623, 0, 0.583], ["Te", "4i", 0.0409, 0, 0.3253], ["Te", "4i", 0.3395, 0, 0.3249], ["Te", "4i", 0.345, 0, 0.9482]], "relaxed_in": "r²SCAN+rVV10", "starting_structure": "a measured one from the Crystallography Open Database"}, "ground_state": {"method": "r²SCAN+rVV10", "program": "our DFT code", "energy_above_hull_meV_per_atom": 0, "magnetic_order": "none"}, "notes_on_the_results": {"notes": ["The supercell has 48 atoms, and its images lie 10.7 Å apart. In that cell, at one mean-value k-point, away from Γ, VASP relaxed six starting distortions with PBEsol, in which none bound the hole, and then the likeliest of them with r²SCAN+rVV10. In r²SCAN+rVV10, at that k-point, the undistorted cell's highest filled orbital is 61% on Te and 39% on Ga, counting only what lies within spheres about the atoms.", "No self-trapped hole was found. From the likeliest starting structure it spread too far to count as localised in both functionals, even when the forces that it exerts on the atoms were artificially increased. So the trapping energy is given as 0. A large polaron, wider than the cell, isn't ruled out.", "A starting distortion around a single atom was calculated for Te and Ga. A lower state may have been missed, since the starting structures covered one of the three sites of Ga and two of the three sites of Te."]}, "run_times": {"this_property": ["Our DFT code, r²SCAN single point, 2 runs (12 atoms): 7 s (36 k-points) and 12 s (120 k-points) on 4 vCPUs (AMD EPYC).", "Our DFT code, r²SCAN single point with band energies (12 atoms, 36 k-points, bands at 63 k-points): 13 s on 16 vCPUs (AMD EPYC).", "Our DFT code, r²SCAN single point with band energies, 3 runs (12 atoms, 36 k-points): from 7 s (bands at 11 k-points) to 13 s (bands at 18 k-points) on 4 vCPUs (AMD EPYC), summing to 29 s.", "Our DFT code, r²SCAN DFPT Γ-point phonons, permittivity and Born charges with their ground state (12 atoms, 60 k-points, further k-points of its own for the field's response): 3.0 min on 16 vCPUs (AMD EPYC).", "pydefect, finite-size charge corrections: 4 s on 4 vCPUs (AMD EPYC)."]}}